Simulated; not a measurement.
{"property": "capture of carriers at a defect's level", "host": "α-quartz SiO₂", "formula": "SiO2", "space_group": "P3_221", "defect": "F on a site of O next to P on a site of Si", "symbol": "F_O–P_Si", "level": "(-1/-2)", "series": ["Capture at the levels of F_O–P_Si in α-quartz SiO₂", "Capture at the (-1/-2) level of F_O in α-quartz SiO₂, alone and with a neighbouring defect", "Capture at the (-1/-2) level of P_Si in α-quartz SiO₂, alone and with a neighbouring defect"], "method": "Every value is calculated by DFT, and not measured, in our plane-wave PAW DFT code. Each is under its method's name: the screened hybrid HSE06; DD-r²SCAN, which is r²SCAN with a share of 1/ε∞ = 0.417 of unscreened exact exchange; the middle-range hybrid HISS; or plain r²SCAN, whose gap is too narrow. The cell has 144 sites, on r²SCAN's lattice, with one mean-value k-point and smooth cutoffs centred on 510 eV (HSE06 and HISS) and 570 eV (DD-r²SCAN and r²SCAN). Each charge's start came from a search of many sites, shapes and spins in r²SCAN and HSE06, on an earlier build. HSE06 relaxed those starts. To find two states that a downhill path joins, one charge's structure is then given the other charge and relaxed. Each method relaxed both states at those spins, and followed each along the line through the minima, with closed shells kept unpolarised. Lower electronic states were searched for at both minima's structures, and not at the other points. The points take a looser SCF tolerance than the default, which moved a test's energy by under 0.2 meV. Where the carrier leaves its orbital on the defect, the difference of the two curves is extended as a straight line. Levels have Kumagai and Oba's correction (Phys. Rev. B 89, 195205), and count from that method's own band edges. The ions beyond the cell are added, as a second vibration that a point charge displaces, to the relaxation energies, Huang–Rhys factors, light, barriers and cross-sections. Cross-sections follow Alkauskas, Yan and Van de Walle (Phys. Rev. B 90, 075202), on each method's anharmonic curves. All take HSE06's electron–phonon coupling with the bands within 26 meV of the edge, uncorrected for the cell's charge, and a point charge's Sommerfeld factor at HSE06's harmonic mean mass. That analysis is by our own code. There is no spin–orbit coupling, dispersion term, vibrational entropy or narrowing of the gap by vibrations.", "lab_check": {"result": "This kind missed most of the marks that were set before it was compared with measurements. Only its levels passed. The figures are HSE06's, mostly for Si, Ge and GaN, and no gate oxide or silicon nitride was checked.", "levels": "Passed in HSE06 and DD-r²SCAN, and missed in the other two. 55 of 57 were found, and missed by 0.13 eV on average (10% of the gap), and by up to 0.67. DD-r²SCAN's missed by 0.13, HISS's by 0.18 and r²SCAN's by 0.28. Differences within a host missed by 0.14 eV, which is 90% of their mean size, though those over 0.2 eV had the right sign in 93% of pairs. The only three in oxides (Ga₂O₃ and ZnO) were all about 0.4 eV too shallow (34 to 71% of their depth). HSE06's gaps of GaN and AlN are 8% too narrow, and the other hybrids' 5 to 16% too wide. Oxides' gaps may be further off.", "relaxation_energies": "Missed. 20 were too large by 0.17 eV on average (53% of the measured mean), as an offset and not a factor, and the other hybrids' were larger still. In GaN about 0.07 eV of that comes from how the measured ones are defined. Changes within a host were good to 28%, and those over 0.1 eV had the right sign in 96% of pairs. Ten phonon energies were 37% too low, largely as they leave out the ions beyond the cell.", "light": "Missed. All 16 energies were too low, by 0.45 eV on average (17%; DD-r²SCAN's missed by 12% and HISS's by 11%) and by up to 1.3 in ZnO, though changes over 0.2 eV within a host all had the right sign. Ten widths in GaN were within 11% on average, but their order was unreliable.", "cross_sections": "Missed badly. 30 of 44 got a value. The 16 that release under three times their relaxation energy were off by a median factor of 10, and by up to 10⁵. The other 14 were off by a median factor of about 6,000, and by up to 10¹⁰ or more, nearly all too low, as were all 7 at attractive centres.", "barriers": "Missed. The cross-sections' own had a value for only 11, which missed by 0.02 eV on average, or as much as their size. Of the 16 classical barriers on the curves, 8 were under 0.1 eV, and the rest were 0.12 to 2.3 eV. So a high barrier or a small cross-section here doesn't show that the real capture is slow."}, "known_error": "A random sample, of 69 levels of 25 defects, was repeated in HSE06 in a cell about twice as large, at one k-point. In gaps over 2 eV the levels moved by 0.3% of the gap on average, the relaxation energies by 1.5% of their mean and the barriers by 5% of theirs. In narrower gaps those were 1.3%, 7% and 27%, the last mostly in a few cases. Cross-sections typically moved under twofold, but at worst by over 10⁵ (in Ge). By the later, fuller set of those repeats, about one in nine distances between the minima, and one in seven Huang–Rhys factors, moved by 10% or more. Searching 26 crossings in all coordinates changed their barriers by about 20% of their mean, and lowered 5 by over 0.1 eV. In a small cell, VASP's HSE06 repeated 172 sums of the two relaxation energies to 0.3% of their mean in the wider gaps, and to 0.5% in the narrower. In one more it ended in another electronic state, and was 55% higher. A barrier that rests on an extended curve is rough. Searching 61 defects again, with three times the random moves, found a lower state at 7 of their 183 stable charges (4%).", "definitions": "Q is the mass-weighted distance along the straight line from the higher charge's minimum (x = 0) to the lower's (x = 1). A charge's relaxation energy is its energy at the other's structure above its own minimum. Its phonon energy is from the cell's curvature along Q about that minimum, and its Huang–Rhys factor counts the phonons in its relaxation. A barrier on the curves is the least classical energy at which the two states meet, with the carrier at its band's edge. Tunnelling or a crossing off the line can make a real activation energy far lower, and a repulsive centre's field adds to it. Marcus's is (released − λ)²/4λ, for the mean relaxation energy λ, where the two are within twofold. A capture is inverted if it releases more than the final charge's relaxation energy. Light's energies are vertical ones, between the level and that band's edge. They're given where they lie in the gap and both charges keep the carrier on the defect, and don't show that it glows. A width is at half height, for a Gaussian. It takes one vibration along the line for all those in the cell, and so is narrower than they would give wherever soft and stiff ones both take part. A cross-section is for direct capture by many phonons alone, into one final structure, and is the coefficient over √(3kT/m), with the density-of-states mass. It leaves out capture through excited or hydrogen-like states, other vibrations, Auger capture and light, so a real one can be far larger. The carrier is taken to be in its band, though many oxides trap holes by themselves. A host's atom between the sites, with an empty site beside it, has sometimes just swung aside by about 1 Å, with its bonds whole. A small v is a vacancy.", "notes_with_values_in_HSE06_unless_they_name_another_method": ["Some of these results are doubtful; see the notes after them."], "band_gap_eV": {"HSE06": 7.82, "DD-r²SCAN": 10.58, "HISS": 8.97, "r²SCAN": 6.61}, "level_above_valence_band_eV": {"HSE06": 6.48, "DD-r²SCAN": 8.56, "HISS": 7.38, "r²SCAN": 5.62}, "distance_between_the_minima_u½Å": {"HSE06": 10.1, "DD-r²SCAN": 10.23, "HISS": 10.25, "r²SCAN": 10.08}, "longest_move_of_an_atom_Å": {"HSE06": 1.22, "DD-r²SCAN": 1.21, "HISS": 1.21, "r²SCAN": 1.22}, "part_of_each_relaxation_energy_from_ions_beyond_the_cell_eV": 0.33, "states": [{"charge": -1, "net_spin_μB": 1, "structure_in_HSE06": "One O lies between the sites, with 2 Si at 1.61 to 1.84 Å. One F lies 0.38 Å from a 2-fold site of O, with 1 Si at 1.57 Å. One P lies 0.97 Å from a 4-fold site of Si, with 2 O at 1.60 to 1.63 Å. A 2-fold site of O is empty, 1.51 Å from the O, 2.78 Å from the F and 1.68 Å from the P. Of the host's other atoms, these have drawn together: Si–Si from 3.06 to 2.50 Å.", "relaxation_energy_eV": {"HSE06": 2.36, "DD-r²SCAN": 2.72, "HISS": 2.61, "r²SCAN": 2.24}, "phonon_energy_meV": {"HSE06": 34, "DD-r²SCAN": 34, "HISS": 33, "r²SCAN": 35}, "Huang_Rhys_factor": {"HSE06": 62.0, "DD-r²SCAN": 73.0, "HISS": 71.0, "r²SCAN": 57.0}}, {"charge": -2, "net_spin_μB": 0, "structure_in_HSE06": "One O lies between the sites, with 2 Si at 1.61 to 1.80 Å. One F lies between the sites, with 1 Si at 1.69 Å. One P lies on a 4-fold site of Si, with 2 O at 1.66 Å and 1 Si at 2.43 Å. A 2-fold site of O is empty, 3.82 Å from the O, 1.52 Å from the F and 1.36 Å from the P. A 2-fold site of O is empty, 1.54 Å from the O, 3.18 Å from the F and 1.75 Å from the P. The two empty sites are 2.62 Å apart. Of the host's other atoms, these have drawn together: Si–Si from 3.06 to 2.49 Å.", "relaxation_energy_eV": {"HSE06": 2.16, "DD-r²SCAN": 2.04, "HISS": 2.14, "r²SCAN": 2.06}, "phonon_energy_meV": {"HSE06": 47, "DD-r²SCAN": 48, "HISS": 48, "r²SCAN": 46}, "Huang_Rhys_factor": {"HSE06": 41.0, "DD-r²SCAN": 38.0, "HISS": 40.0, "r²SCAN": 40.0}}], "electron_capture": {"reaction": "F_O–P_Si(-1) + e⁻ → F_O–P_Si(-2)", "centre": "repulsive", "energy_released_eV": {"HSE06": 1.35, "DD-r²SCAN": 2.02, "HISS": 1.6, "r²SCAN": 0.98}, "barrier_on_the_curves_eV": {"DD-r²SCAN": 0.0}, "Marcus's_barrier_eV": {"HSE06": 0.09, "DD-r²SCAN": 0.01, "HISS": 0.06, "r²SCAN": 0.16}, "absorbed_light_that_frees_the_carrier_eV": {"HSE06": 3.71, "DD-r²SCAN": 4.74, "HISS": 4.21, "r²SCAN": 3.22}, "doubts_on_the_cross_section": "A point charge overstates the repulsion of so heavy or weakly screened a carrier.", "direct_multiphonon_cross_section_at_300_K_cm²": {"HSE06": 4.1e-24, "DD-r²SCAN": 8.6e-18, "HISS": 3.9e-20, "r²SCAN": "under 1e-24"}, "its_range_among_the_hybrids_in_decades": 6.3, "in_HSE06": {"coupling_eV_per_u½Å": 0.035, "coupling_taken_at": "F_O–P_Si(-2)", "Sommerfeld_factor_at_300_K": 3.5e-05, "coefficient_at_300_K_cm³_per_s": 6.8e-17, "cross_section_cm²": {"150 K": "under 1e-24", "450 K": 2.1e-21}}}, "hole_capture": {"reaction": "F_O–P_Si(-2) + h⁺ → F_O–P_Si(-1)", "centre": "attractive", "energy_released_eV": {"HSE06": 6.48, "DD-r²SCAN": 8.56, "HISS": 7.38, "r²SCAN": 5.62}, "barrier_on_the_curves_eV": {"HSE06": "over 2.5", "DD-r²SCAN": "over 2.5", "HISS": "over 2.5", "r²SCAN": "over 2.5"}, "Marcus's_barrier_eV": {"HSE06": 1.97, "DD-r²SCAN": "over 2.5", "HISS": "over 2.5", "r²SCAN": 1.41}, "emitted_light_eV": {"HSE06": 4.12, "DD-r²SCAN": 5.84, "HISS": 4.77, "r²SCAN": 3.39}, "its_width_at_0_K_eV": {"HSE06": 0.56, "DD-r²SCAN": 0.56, "HISS": 0.56, "r²SCAN": 0.55}, "doubts_on_the_cross_section": "An attractive centre often captures much faster through its hydrogen-like states.", "direct_multiphonon_cross_section_at_300_K_cm²": {"HSE06": "under 1e-24", "DD-r²SCAN": "under 1e-24", "HISS": "under 1e-24", "r²SCAN": "under 1e-24"}, "in_HSE06": {"coupling_eV_per_u½Å": 0.037, "coupling_taken_at": "F_O–P_Si(-2)", "Sommerfeld_factor_at_300_K": 130.0}}, "agreement_between_methods": {"the_level_lies": {"in the gap's upper half": "HSE06, DD-r²SCAN, HISS and r²SCAN"}, "the_lower_barrier_on_the_curves_is": {"the electron's": "HSE06, DD-r²SCAN, HISS and r²SCAN"}, "the_electron's_capture_is": {"not inverted": "HSE06, DD-r²SCAN, HISS and r²SCAN"}, "the_hole's_capture_is": {"inverted": "HSE06, DD-r²SCAN, HISS and r²SCAN"}, "range_of_λ_among_the_hybrids_as_percent_of_its_mean": 5}, "atoms_in_HSE06": {"orbital_that_takes_the_carrier": "By Löwdin's projections at x = 0.5 and one k-point, which can make like atoms differ, it has 65% on P1 (mostly p), 8% on Si1 (mostly p), 7% on O2 (mostly p) and 5% on O3 (mostly p), and 1% on the half of the atoms that is furthest from the defect.", "bonds_and_near_distances_that_change_most_Å_from_-1_to_-2": ["Si1–P1 4.113 → 2.432", "Si1–F1 1.573 → 1.695", "Si1–O6 1.597 → 1.715", "O5–Si1 1.604 → 1.698", "O4–Si1 1.604 → 1.671", "P1–O2 1.604 → 1.659"], "columns": "atom | place at x = 0, in Å from the defect's middle | move to x = 1, in Å | moments at x = 0 and 1, in μB | Bader charges likewise", "nearest_atoms": ["O1 | 1.86 0.42 -0.12 | 0.04 -0.13 0.06 | 0.01 0.00 | -1.64 -1.66", "F1 | -1.43 -1.47 0.95 | 0.51 -1.03 -0.03 | 0.01 0.00 | -0.87 -0.90", "P1 | -0.88 1.04 -0.37 | -0.24 -0.95 0.71 | 0.69 0.00 | 1.61 1.14", "Si1 | -2.47 -1.87 2.06 | 0.32 0.23 -0.35 | 0.00 0.00 | 3.36 3.03", "O2 | -2.44 0.74 -0.55 | 0.18 0.01 -0.11 | 0.09 0.00 | -1.63 -1.63", "Si2 | 1.91 0.63 -1.71 | -0.05 0.00 0.08 | 0.01 0.00 | 3.31 3.31", "O3 | -0.89 1.39 1.23 | -0.16 -0.04 0.19 | 0.08 0.00 | -1.61 -1.63", "Si3 | 3.69 0.33 0.03 | 0.00 0.02 0.03 | 0.00 0.00 | 3.33 3.33", "O4 | -3.43 -2.97 1.40 | 0.10 0.32 -0.31 | 0.00 0.00 | -1.67 -1.67", "O5 | -1.63 -2.44 3.30 | 0.02 0.16 -0.11 | 0.00 0.00 | -1.67 -1.67", "O6 | -3.33 -0.62 2.55 | 0.06 0.02 -0.07 | 0.00 0.00 | -1.67 -1.67"]}, "curves_in_HSE06": {"columns": "x | Q in u½Å | the cell's energy in eV above its own minimum, of F_O–P_Si(-1) | of F_O–P_Si(-2). Brackets mark a point that the curve leaves out, as one charge's electrons are changing their state there or before it, and a dash one that wasn't obtained.", "points": ["-0.39 | -3.94 | 2.585 | 3.426", "-0.29 | -2.90 | 1.397 | 2.499", "-0.19 | -1.93 | 0.609 | 1.960", "-0.10 | -1.04 | 0.172 | 1.750", "0.00 | 0.00 | 0.000 | 1.823", "0.10 | 1.01 | 0.139 | 2.157", "0.20 | 2.02 | 0.490 | 2.637", "0.30 | 3.03 | 0.938 | 3.107", "0.40 | 4.04 | 1.356 | 3.332", "0.50 | 5.05 | 1.620 | 3.125", "0.60 | 6.06 | 1.667 | 2.523", "0.70 | 7.07 | 1.577 | 1.699", "0.80 | 8.08 | 1.513 | 0.870", "0.90 | 9.09 | 1.623 | 0.244", "1.00 | 10.10 | 2.029 | 0.000", "1.08 | 10.88 | 2.630 | 0.175", "1.14 | 11.53 | 3.378 | 0.621", "1.21 | 12.20 | 4.454 | 1.427", "1.27 | 12.86 | 5.892 | 2.635"]}, "host_crystal": {"primitive_cell_Å": ["4.9192 0.0000 0.0000", "-2.4596 4.2602 0.0000", "0.0000 0.0000 5.4160"], "supercell_matrix": [[-2, 1, 0], [-2, -3, 0], [2, 1, 2]], "nearest_image_Å": 13, "means_over_directions_in_r²SCAN": {"optical_permittivity": 2.4, "static_permittivity": 4.5, "mean_longitudinal_optical_phonon_meV": 124}, "masses_of_one_band_and_valley_in_HSE06": {"electron": {"density_of_states": 0.49, "harmonic_mean": 0.49}, "hole": {"density_of_states": 4.2, "harmonic_mean": 3.0}}}, "notes_on_the_results": {"notes_with_values_in_HSE06_unless_they_name_another_method": ["This F_O–P_Si(-1) lies 0.04 eV above the lowest that was found at that charge. The level between the two charges' lowest states is at 6.52 eV from the valence band's edge.", "F_O–P_Si(-1) is never the lowest charge (a negative U), by at least 0.87 eV: 0 and -2 are equal at 7.38 eV from the valence band's edge.", "In F_O–P_Si(-2), F has left its site.", "In HSE06, DD-r²SCAN, HISS and r²SCAN a curve has a hump between the minima, so the straight line is a poor path, and its barriers, phonon energies and cross-sections may be far off.", "A level that involves a strongly relaxed state can depend on the cell. "]}, "run_times": ["HSE06 relaxation and search for lower electronic states in our DFT code, 3 runs (144 atoms): 18 to 56 s each on one H100.", "HSE06 in our DFT code: both charges' relaxations, the points of both curves, and the searches for lower electronic states (144 atoms): 155 s on one H100.", "HSE06 relaxation of the perfect supercell, and band edges in the primitive cell, in our DFT code (144 atoms): 15 s on one H200.", "HSE06 electron–phonon couplings with the band edges in our DFT code (144 atoms): 53 s on one H100.", "DD-r²SCAN in our DFT code: both charges' relaxations, the points of both curves, and the searches for lower electronic states (144 atoms): 263 s on one H100.", "DD-r²SCAN relaxation of the perfect supercell, and band edges in the primitive cell, in our DFT code (144 atoms): 16 s on one H200.", "HISS in our DFT code: both charges' relaxations, the points of both curves, and the searches for lower electronic states (144 atoms): 250 s on one H100.", "HISS relaxation of the perfect supercell, and band edges in the primitive cell, in our DFT code (144 atoms): 24 s on one H200.", "r²SCAN in our DFT code: both charges' relaxations, the points of both curves, and the searches for lower electronic states (144 atoms): 919 s on 32 vCPUs (AMD EPYC 9755).", "r²SCAN relaxation of the perfect supercell, and band edges in the primitive cell, in our DFT code (144 atoms): 10 s on 32 vCPUs (AMD EPYC)."]}